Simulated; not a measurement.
{"defect": "a dangling bond on Si, backed by two N and one O", "passivant": "P in place of the Si", "place": "3.4 Å into the amorphous Si₂N₂O from interface 2, Si(001) under Si₂N₂O", "stack": "Si₂N₂O on Si(001)", "series": ["one dangling bond's passivants (at H176, a dangling bond on Si, backed by two N and one O) in a stack of Si₂N₂O on Si(001), by the passivant", "P in place of the Si on the dangling bonds in a stack of Si₂N₂O on Si(001)"], "model": "The clean cell has 244 atoms and is 11.5 × 11.5 Å in the plane. It repeats 18 Å of Si and 10 Å of amorphous Si₂N₂O, with no vacuum. In the plane the Si has r²SCAN's lattice constant (a = 5.444 Å). The film is one small, fully bonded network of about 2.9 g/cm³, which stands in for the glass. The channel's atoms with one, two and three bonds to O or N number 2, 6 and 1 at interface 1, and 2, 6 and 1 at interface 2. The cell is one of 48 networks that were annealed by switching bonds under a model of springs, with eight H atoms on chosen sorts of site. The learned potential PET-MAD relaxed the lowest, and r²SCAN chose among eight for a low energy, a clean gap, a small field in the channel and a usual density. The first choice broke bonds as it aged, and this is a later one. The cell was aged until 47 anneals and pushes with PET-MAD proposed nothing that r²SCAN put 0.01 eV lower. r²SCAN then relaxed its atoms and its period. A real interface has many local structures, and this is only one.", "method": "Plane-wave PAW DFT in our DFT code, with waves that fade out about a cutoff of 510 eV and end at 561, the one k-point (¼, ¼, ¼) and 0.01 eV of Gaussian smearing. The meta-GGA r²SCAN and the screened hybrid HSE06 each relaxed all the atoms, at a fixed lattice. The learned potential PET-MAD, which knows no charge, relaxed 12 starts of the bare defect and 14 with the passivant, and proposed their forms. Rough neutral single points, and then the relaxed states' orbitals, suggested which charges could be stable with the Fermi level between about -1.6 and 2.7 eV on HSE06's scale below. No charge past ±4 was tried, nor past ±2 in a cell that differs from the clean one only by an O atom or an added H. r²SCAN relaxed the likeliest forms, and any that were built by rule, with the charge +1, 0 or −1 when bare and +2, +1, 0, −1, −2 or −3 with the passivant. HSE06 relaxed the lowest of them, and further starts. Each charge's lowest state was then solved again with a free spin and a search for lower electronic states. A charge counts only if it stays at the defect, and its periodic images are removed by this study's own solution of Komsa and Pasquarello's model for layered dielectrics. The single points are only of the charges that HSE06 holds. So small a cell can't show a shallow level. A layer's band edges are calculated apart, in the same functional on a k-mesh, and lined up by the potential at its inner atoms. They are the bulk material's, and lack a thin layer's confinement, though a monolayer's are those of the lone sheet. A crystal's have r²SCAN's shift from spin–orbit coupling, which nothing else has, and a glass's lie in the tails of its bands. No energy has vibrations or temperature.", "known_errors": "Against 10 measured activation energies of H₂'s reaction with dangling bonds and of the H's loss, with zero-point terms, HSE06 was 0.35 eV off on average (16% of their size). That missed our marks, but beat predicting no change between like cases. The others' mean misses were: HISS 0.36 eV (17%), r²SCAN 0.39 eV (18%). At the Si and Ge of a channel, its barriers counted from H₂ in the gas were on average 0.33 eV too low (21%), and its energies to free an H atom 0.48 eV too high (18%). Some of the measured barriers count from H₂ dissolved in the oxide, which could move that first error by 0.1 eV (6%) either way. Those are all in Si, SiGe, SiC or SiO₂, and no other material's, passivant's or step's energy was checked. r²SCAN's anharmonic X–H stretches were on average 2.6% from 12 measured ones, some of them on free surfaces. That failed our check, as it did no better between like cases than predicting no change. Against 10 measured levels of dangling bonds at Si and SiC under SiO₂, HSE06 was 0.58 eV off on average (28% of the gap). That failed our check, as it did no better between like cases than predicting no change. On Si its +1/0 levels were on average 0.31 eV too low (28%), and its 0/−1 levels 0.13 eV too high (12%). On SiC those of a C adatom over a second-layer C, which may not be the measured centre, were 2.01 eV too high (62%). Against 46 measured levels of main-group defects in bulk crystals, placed in the middle of such stacks' channels, HSE06 gave a value for 43, and was 0.13 eV off on average (7% of the gap). That missed our marks, but beat predicting no change between like cases. Against 24 measured levels of transition metals placed likewise, HSE06 was 0.18 eV off on average (13% of the gap). That passed our check. Against 9 measured levels in insulators, which are less surely assigned, HSE06 gave a value for 7, and was 0.54 eV off on average (8% of the insulator's calculated gap), mostly too low. That missed our marks, but beat predicting no change between like cases. Against 36 measured valence offsets at insulators, HSE06 was 0.73 eV off on average (36% of their size), mostly too low. That missed our marks, but beat predicting no change between like cases. HSE06's isotropic hyperfine couplings were a median of 22% from 9 measured ones. That missed our marks, but beat predicting no change between like cases. A 4×4 k-mesh moved r²SCAN's formation energies of seven defects by up to 0.03 eV (about 1%) in a stack on Si that is 12 Å wide, and a Si vacancy's by 0.18 eV (about 5%) in one of 11 Å. The search for forms had one round unless the method says two, and it can miss a lower one, above all in a glass. After one round, a harder search put some charge over 0.1 eV lower in r²SCAN in 18 of 70 random defects, by 0.55 eV on average (19% of those formation energies) and up to 1.3. After two, a third round did so in 8 of 50 others, by 0.47 eV on average (23% of those formation energies) and up to 1.0. A state with fewer than two unpaired electrons had our DFT code's light search for lower electronic states, and its standard one lowered none of 180 such states. In 139 defects, VASP's r²SCAN levels on the same structures differed by 0.02 eV on average (0.8% of the first layer's HSE06 gap). In 73 cases drawn at random, a wider search from another seed found a passivated form over 0.1 eV lower in r²SCAN for 21, by up to 3.44 eV (74% of its binding energy). In 69 cases, VASP's r²SCAN binding energy on the same structures differed by 0.03 eV on average (0.5%).", "notes": ["At a level outside the gap of Si, one of the two charges would in time give its carrier to those bands. It stays at the defect here, since this thin cell's gap is wider or its own atoms hold it.", "Bare: The defect may have further levels in its own layer's wider gap, since a charge whose orbital lies in the bands of Si can't be kept on it here.", "With the passivant: The defect may have further levels in its own layer's wider gap, since a charge whose orbital lies in the bands of Si can't be kept on it here.", "Bare: In a separate study of the same states, a cell of twice the area moved HSE06's level 0/−1 by -0.14 eV (12% of the gap). So the levels aren't converged to better than that."], "conventions": "Edges, levels and orbitals count from each functional's own valence edge of Si, where that layer comes nearest to the bare defect. A built-in field makes that edge vary with depth, which moves any energy that changes the charge. A binding energy is what it takes to remove the passivant, and a reaction energy is negative where passivation gives energy off. A solid element has its r²SCAN structure, a dense k-mesh, and no spin unless it's Cr, Mn, Fe, Co or Ni. An energy at an edge or at mid-gap has the Fermi level there in Si, and each defect in its lowest held charge. Atoms keep their numbers in the clean stack, added ones follow those, and z runs across the layers. Each near atom is at its periodic image nearest the defect, so a bond may cross the cell's edge. An IAO charge is an atom's charge in our DFT code's intrinsic atomic orbitals.", "band_edges_eV": {"HSE06": {"Si": {"valence": 0.0, "conduction": 1.13}, "amorphous Si₂N₂O": {"valence": -1.66, "conduction": 3.35}}, "HISS": {"Si": {"valence": 0.0, "conduction": 1.41}, "amorphous Si₂N₂O": {"valence": -1.96, "conduction": 3.93}}, "TASK": {"Si": {"valence": 0.0, "conduction": 1.0}, "amorphous Si₂N₂O": {"valence": -1.54, "conduction": 3.76}}, "r²SCAN": {"Si": {"valence": 0.0, "conduction": 0.76}, "amorphous Si₂N₂O": {"valence": -1.3, "conduction": 2.77}}, "G₀W₀ from HSE06, in the bulk crystal, on HSE06's scale, with no like correction to the defect's levels": {"known_error": "G₀W₀'s edges aren't shown to be better than the hybrids'. It has no vertex terms or vibrations, its gap of Si is 1.41 eV, or 26% over the 1.12 measured at room temperature, and a start from r²SCAN made seven crystals' gaps 6 to 15% narrower.", "Si": {"valence": -0.55, "conduction": 0.86}}}, "reaction_energy_at_mid-gap_eV": {"exchanging atoms with black P and Si": {"HSE06": 1.83, "HISS": 1.97, "r²SCAN": 1.76}}, "effect on the gap of Si": {"bare, it has the charge +1 across the gap, as a fixed charge or an ionised donor; with the passivant, it is neutral across the gap": ["HSE06", "HISS", "TASK", "r²SCAN"]}, "lowest_held_charges_as_the_Fermi_level_rises_through_that_gap": {"bare": {"HSE06": ["+1"], "HISS": ["+1"], "TASK": ["+1"], "r²SCAN": ["+1"]}, "passivated": {"HSE06": ["0"], "HISS": ["0"], "TASK": ["0"], "r²SCAN": ["0"]}}, "charge_transition_levels_eV": {"bare": {"+1/0, which are never the lowest together in HSE06": {"HSE06": 1.79, "HISS": 1.99, "TASK": 1.58, "r²SCAN": 1.35}, "+1/−1": {"HSE06": 1.62, "HISS": 1.93, "TASK": 1.48, "r²SCAN": 1.27}}, "passivated": {"+1/0": {"HSE06": -0.57, "HISS": -0.34, "TASK": -0.68, "r²SCAN": -0.76}, "0/−1": {"HSE06": 2.48, "HISS": 2.79, "TASK": 2.16, "r²SCAN": 2.02}}}, "agreement_of_the_functionals": {"all_give_the_reaction_with_the_elements_one_sign": true}, "bare_at_mid-gap_in_HSE06": [{"charge": "+1", "net_spin_moment_mu_B": 0, "atoms": [{"atom": "Si175", "bonds_angstrom": {"N151": 1.644, "O232": 1.66, "N160": 1.718, "N162": 1.849}, "bond_angles_degrees": [87.7, 91.8, 114.7, 114.8, 120.2, 121.2], "iao_charge": 1.61, "iao_charge_in_the_clean_stack": 1.38}], "new_bonds_angstrom": {"N162–Si175": 1.85}, "largest_move_of_a_host_atom_angstrom": {"within 5 Å": 0.67, "beyond": 0.11}, "included_correction_for_periodic_images_eV": 0.12}], "passivated_in_HSE06": [{"charge": "+1", "net_spin_moment_mu_B": 1, "atoms": [{"atom": "P245", "bonds_angstrom": {"O232": 1.577, "N151": 1.613, "N160": 1.64}, "bond_angles_degrees": [110.2, 114.4, 115.7], "iao_charge": 1.57}], "new_bonds_angstrom": {"N151–P245": 1.61, "N160–P245": 1.64, "O232–P245": 1.58}, "largest_move_of_a_host_atom_angstrom": {"within 5 Å": 0.41, "beyond": 0.12}, "hirshfeld_spins": {"P245": 0.55, "N160": 0.1, "O232": 0.09}, "hyperfine_couplings_MHz": [{"atom": "P245", "isotope": "P-31", "isotropic": 2333.6, "principal_values": [2125.0, 2129.5, 2746.3]}, {"atom": "O232", "isotope": "O-17", "isotropic": -93.4, "principal_values": [-118.5, -81.5, -80.2]}, {"atom": "N160", "isotope": "N-14", "isotropic": 24.0, "principal_values": [18.0, 18.4, 35.5]}, {"atom": "N151", "isotope": "N-14", "isotropic": 24.0, "principal_values": [19.6, 20.3, 32.1]}], "localised_orbitals": [{"eV": 0.48, "spin": "down", "filling": 0.0, "share_on_the_near_atoms": 0.94, "largest_shares": {"P245": 0.5, "N160": 0.1, "O232": 0.08}}], "included_correction_for_periodic_images_eV": 0.12}, {"charge": "0", "net_spin_moment_mu_B": 0, "atoms": [{"atom": "P245", "bonds_angstrom": {"O232": 1.657, "N151": 1.708, "N160": 1.74}, "bond_angles_degrees": [99.2, 108.3, 108.4], "iao_charge": 1.11}], "new_bonds_angstrom": {"N151–P245": 1.71, "N160–P245": 1.74, "O232–P245": 1.66}, "largest_move_of_a_host_atom_angstrom": {"within 5 Å": 0.21, "beyond": 0.09}, "included_correction_for_periodic_images_eV": 0.0, "near_atoms_angstrom": {"P245": [0.0, 0.0, 0.0], "O232": [1.28, -0.2, 1.04], "N151": [0.55, -0.3, -1.59], "N160": [-1.07, -1.36, 0.18], "Si186": [0.45, 1.23, -2.33], "O222": [-0.89, 1.93, -1.84], "Si192": [-0.44, -2.58, 1.24], "Si198": [1.53, -1.53, 1.99], "Si201": [-2.44, -1.49, -0.88], "O243": [-1.38, 2.64, 0.84], "N162": [1.26, -2.75, 0.81], "O228": [1.65, 2.14, -1.86], "Si195": [1.09, -1.42, -2.78], "N144": [-0.01, -1.86, 2.76], "Si193": [-1.14, 3.06, -0.71], "H172": [3.28, 0.86, 0.53], "O223": [-2.02, -1.39, -2.44]}}, {"charge": "−1", "net_spin_moment_mu_B": 1, "atoms": [{"atom": "P245", "bonds_angstrom": {"N151": 1.711, "N160": 1.712}, "bond_angles_degrees": [101.4], "iao_charge": 0.68}], "new_bonds_angstrom": {"N151–P245": 1.71, "N160–P245": 1.71}, "largest_move_of_a_host_atom_angstrom": {"within 5 Å": 1.22, "beyond": 0.2}, "hirshfeld_spins": {"P245": 0.59}, "hyperfine_couplings_MHz": [{"atom": "P245", "isotope": "P-31", "isotropic": 229.8, "principal_values": [-97.1, -62.3, 848.9]}, {"atom": "Si192", "isotope": "Si-29", "isotropic": -36.9, "principal_values": [-41.8, -34.8, -34.0]}, {"atom": "O232", "isotope": "O-17", "isotropic": -6.8, "principal_values": [-17.2, -1.7, -1.5]}, {"atom": "N162", "isotope": "N-14", "isotropic": 5.9, "principal_values": [3.5, 3.6, 10.5]}], "localised_orbitals": [{"eV": 0.64, "spin": "up", "filling": 1.0, "share_on_the_near_atoms": 0.94, "largest_shares": {"P245": 0.54, "N151": 0.09}}], "included_correction_for_periodic_images_eV": 0.12}], "higher_forms_with_the_passivant": {"charge 0": {"r²SCAN": [{"eV_higher": 1.15, "net_spin_moment_mu_B": 0, "new_bonds_angstrom": {"N151–P245": 1.65, "N160–P245": 1.72, "N162–P245": 2.06}}]}}, "charges_tried_and_not_held_with_the_passivant": {"HSE06": {"+2": "a hole lay in the stack's own filled states, wholly or in part", "−2": "an electron lay in the stack's own empty states, wholly or in part", "−3": "an electron lay in the stack's own empty states, wholly or in part"}, "r²SCAN": {"+2": "a hole lay in the stack's own filled states, wholly or in part", "−2": "an electron lay in the stack's own empty states, wholly or in part", "−3": "an electron lay in the stack's own empty states, wholly or in part"}}, "run_times": ["r²SCAN relaxation in our DFT code, 10 runs (243 to 244 atoms): 43 to 287 s each on 16 vCPUs (AMD EPYC, Intel Xeon).", "search of the defect's forms with the learned potential PET-MAD, 2 runs (243 atoms): 183 to 242 s each on 16 vCPUs (AMD EPYC, Intel Xeon).", "r²SCAN single point with a search for lower states in our DFT code, 4 runs (243 to 244 atoms): 87 to 115 s each on 16 vCPUs (AMD EPYC).", "r²SCAN rough single points on the proposed forms in our DFT code, 3 runs (243 atoms): 26 to 91 s each on 16 vCPUs (AMD EPYC, Intel Xeon).", "HSE06 relaxation in our DFT code (244 atoms): 251 s on 16 vCPUs (AMD EPYC).", "HSE06 single point with a search for lower states in our DFT code (244 atoms): 364 s on 32 vCPUs (AMD EPYC).", "HSE06 relaxation in our DFT code, 3 runs (243 atoms): 13 to 21 s each on one H200.", "HSE06 single point with a search for lower states in our DFT code, 3 runs (243 atoms): 30 to 39 s each on one H200.", "HISS single point with a search for lower states in our DFT code, 4 runs (243 to 244 atoms): 365 to 423 s each on 32 vCPUs (AMD EPYC).", "TASK single point with a search for lower states in our DFT code, 4 runs (243 to 244 atoms): 93 to 306 s each on 16 vCPUs (AMD EPYC, Intel Xeon).", "r²SCAN relaxation in our DFT code, 8 runs (243 atoms): 11 to 21 s each on one H100.", "r²SCAN single point with a search for lower states in our DFT code, 4 runs (243 atoms): 11 to 20 s each on one H100.", "HSE06 relaxation in our DFT code, 6 runs (243 atoms): 21 to 38 s each on one H100.", "HSE06 single point with a search for lower states in our DFT code, 4 runs (243 atoms): 30 to 37 s each on one H100.", "HISS single point with a search for lower states in our DFT code, 3 runs (243 atoms): 45 to 49 s each on one H100.", "TASK single point with a search for lower states in our DFT code, 3 runs (243 atoms): 13 to 23 s each on one H100."]}